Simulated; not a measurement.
{"material": "amorphous Sn₆₉Zn₃₁ oxide", "family": "amorphous oxide semiconductors", "design": {"base": "Sn", "second": "Zn", "second_percent": 31, "third": null, "third_percent": 0, "fourth": null, "fourth_percent": 0}, "nominal_atomic_percent": {"O": 62.83, "Sn": 25.65, "Zn": 11.52}, "method": "One cell of this glass, which learned potentials quenched from the melt and DFT then relaxed. One cell's values scatter about the glass's. Springs kept the hot anions from pairing. So fast a quench leaves more disorder than a real glass has, and the composition may really crystallise or unmix. VASP then calculated the cells in r²SCAN+rVV10 at one k-point, without spin. A cell counts as relaxed if no force is over 0.15 eV/Å. A learned potential proposes how the ions follow a strain or a field, and directions in which it slides are pinned. That can leave one cell's modulus a fifth too high. The moduli are Voigt's averages, an upper bound. Neighbours are counted within 1.32 times the cation's usual distance to its three nearest anions, and their means are over the cations. The mean bond length averages each kind of bond's median. The formation energy is from the elements' crystals and molecules, whose runs had their own cutoff and k-meshes, with no correction. The electrons' responses are plain r²SCAN's. ε∞ is from our DFT code, by perturbation theory on a 3×3×3 mesh, with the cells as VASP had relaxed them. The ions' part of κ is VASP's, with Born charges from a finite field at one k-point. The spectrum is VASP's, of independent electrons on a 3×3×3 mesh, with the empty bands raised by HSE06's shift. Tauc's line is fitted where α is 30,000 to 200,000 per cm, and no gap is given where it ends well below the cells' lowest transitions. The index is at 633 nm, from our DFT code's ε∞, with that spectrum's dispersion.", "check_against_measurements": {"summary": "Against measurements on dense films and bulk glasses of oxides and oxynitrides, this method's mean error, and its root-mean-square error in a change, were: density 1% low and 5% (45 cases); Young's modulus 18% low and 21% (29 cases); index 1% high and 3% (34 cases); dielectric constant κ 3% low and 37% (76 cases); Tauc gap 13% low and 23% (31 cases, and 1 with no value). Over amorphous materials of all sorts, they were 1% high and 2% for 50 bond lengths, and 1% high and 13% for 53 coordination numbers. No formation energy or thermal conductivity was compared. Those cases had ε∞ from VASP's finite field at one k-point, so the index and κ with our DFT code's ε∞ haven't been compared with measurements.", "properties": {"density": {"bar": "met", "least_change_taken_as_resolved": "12%"}, "Young's modulus": {"bar": "missed, with an error in a change of 21% (23% among films), against a bar of 11% and 64% for predicting no change", "least_change_taken_as_resolved": "26%"}, "refractive index": {"bar": "missed, with an error in a change of 4.1% among films, against a bar of 3.5% and 19% for predicting no change", "least_change_taken_as_resolved": "7%"}, "dielectric constant κ": {"bar": "missed, with an error in a change of 37% (45% among films), against a bar of 15% and 90% for predicting no change", "least_change_taken_as_resolved": "57%"}, "mean bond length": {"bar": "missed, with an error in a change of 2.7% among films, against a bar of 2% and 22% for predicting no change", "least_change_taken_as_resolved": "4%"}, "mean coordination number": {"bar": "missed, with an error in a change of 13% (15% among films), against a bar of 10% and 69% for predicting no change", "least_change_taken_as_resolved": "17%"}}}, "atoms_in_the_cell": {"O": 64, "Sn": 26, "Zn": 12}, "density_g_per_cm3": 6.289, "youngs_modulus_gpa": 104.38, "mean_coordination": 5.368, "mean_bond_length_angstrom": 2.055, "formation_energy_ev_per_atom": -1.708, "static_dielectric_constant": 14.527, "refractive_index": 2.105, "bulk_modulus_gpa": 107.613, "shear_modulus_gpa": 38.996, "electronic_dielectric_constant": 4.212, "hse06_gap_between_levels_at_gamma_ev": 2.211, "failures": [], "structure_from_the_learned_potential": {"cubic_cell_side_angstrom": 10.921, "positions_angstrom": {"O": [[3.445, 9.416, 9.343], [5.246, 1.352, 4.794], [8.324, 0.412, 2.554], [0.986, 3.107, 1.519], [9.062, 3.795, 8.034], [0.763, 4.559, 6.108], [4.556, 2.937, 2.461], [2.294, 2.531, 8.757], [2.649, 5.457, 7.877], [6.332, 1.424, 7.521], [5.221, 9.776, 0.324], [9.655, 6.764, 1.196], [5.007, 7.353, 7.772], [7.883, 10.485, 10.693], [0.603, 10.338, 8.136], [0.291, 2.07, 6.749], [1.397, 7.141, 10.171], [2.32, 7.955, 1.686], [3.054, 5.467, 2.243], [10.768, 10.668, 5.222], [0.852, 6.284, 3.42], [5.39, 4.169, 8.728], [8.308, 8.416, 7.312], [6.273, 4.902, 0.985], [8.748, 3.245, 1.193], [6.452, 4.861, 6.563], [2.421, 2.783, 4.12], [7.591, 6.173, 2.942], [3.506, 0.148, 2.269], [6.642, 7.159, 5.316], [10.587, 2.063, 10.007], [3.93, 3.545, 6.415], [6.326, 9.747, 8.602], [1.866, 8.231, 7.495], [10.392, 2.564, 4.28], [4.702, 1.119, 9.434], [0.024, 4.627, 10.33], [7.181, 7.702, 10.052], [7.868, 10.76, 5.117], [1.708, 10.246, 0.19], [4.783, 7.334, 3.028], [5.169, 4.953, 4.234], [10.542, 6.402, 7.988], [9.008, 5.305, 5.377], [2.914, 4.438, 10.617], [7.399, 2.651, 9.708], [8.118, 2.558, 6.041], [7.201, 3.285, 3.581], [4.858, 9.706, 6.036], [5.904, 9.928, 3.315], [1.119, 0.74, 2.955], [6.216, 1.317, 0.86], [10.726, 9.235, 2.637], [4.568, 6.857, 10.764], [10.893, 7.641, 5.598], [2.856, 0.531, 5.645], [10.172, 8.538, 9.841], [8.523, 5.497, 10.146], [3.013, 6.744, 5.523], [7.254, 8.368, 1.662], [8.723, 0.247, 8.467], [2.92, 1.833, 0.272], [8.709, 8.357, 3.996], [2.624, 9.157, 3.995]], "Sn": [[9.921, 3.579, 6.06], [1.375, 3.13, 10.433], [6.699, 0.747, 9.505], [4.555, 5.361, 7.31], [6.734, 3.06, 1.643], [1.068, 1.361, 4.964], [8.389, 9.186, 9.151], [3.654, 0.011, 10.769], [1.384, 9.036, 9.393], [4.369, 3.167, 4.509], [7.632, 6.493, 0.786], [9.201, 3.54, 10.118], [6.605, 7.99, 3.533], [10.358, 6.501, 9.992], [1.696, 9.819, 2.224], [9.369, 10.265, 3.866], [7.06, 3.36, 7.75], [2.613, 2.132, 2.216], [5.237, 8.324, 9.671], [7.135, 5.166, 4.669], [10.185, 7.299, 3.104], [2.792, 6.292, 0.426], [6.839, 10.377, 1.498], [1.253, 6.416, 6.7], [2.777, 7.066, 3.522], [4.167, 10.517, 4.24]], "Zn": [[3.593, 8.377, 6.66], [7.255, 1.533, 4.407], [4.62, 0.747, 6.822], [8.155, 0.601, 6.752], [6.452, 8.539, 6.723], [10.217, 2.902, 2.417], [4.972, 5.471, 2.303], [4.052, 3.074, 9.54], [10.661, 1.056, 8.391], [9.253, 6.953, 6.536], [0.447, 9.324, 6.468], [2.033, 3.534, 7.186]]}}, "structure_relaxed_by_dft": {"cubic_cell_side_angstrom": 10.893, "positions_angstrom": {"O": [[3.438, 9.378, 9.32], [5.24, 1.349, 4.784], [8.296, 0.43, 2.554], [0.985, 3.111, 1.522], [9.038, 3.787, 8.011], [0.763, 4.546, 6.078], [4.547, 2.932, 2.45], [2.272, 2.498, 8.731], [2.637, 5.436, 7.867], [6.319, 1.43, 7.498], [5.205, 9.749, 0.324], [9.636, 6.748, 1.195], [5.0, 7.33, 7.758], [7.868, 10.469, 10.668], [0.638, 10.332, 8.118], [0.272, 2.068, 6.733], [1.396, 7.117, 10.145], [2.306, 7.93, 1.684], [3.052, 5.435, 2.24], [10.746, 10.645, 5.204], [0.867, 6.242, 3.42], [5.38, 4.17, 8.714], [8.301, 8.417, 7.283], [6.254, 4.882, 0.956], [8.717, 3.236, 1.187], [6.434, 4.848, 6.54], [2.416, 2.781, 4.125], [7.546, 6.147, 2.918], [3.501, 0.153, 2.277], [6.624, 7.144, 5.307], [10.556, 2.047, 10.008], [3.927, 3.523, 6.416], [6.312, 9.726, 8.578], [1.861, 8.198, 7.478], [10.357, 2.558, 4.263], [4.667, 1.083, 9.357], [0.031, 4.615, 10.293], [7.176, 7.689, 10.023], [7.844, 10.702, 5.109], [1.704, 10.212, 0.195], [4.77, 7.321, 3.017], [5.137, 4.947, 4.229], [10.504, 6.379, 7.96], [8.99, 5.3, 5.338], [2.917, 4.42, 10.583], [7.369, 2.648, 9.693], [8.09, 2.56, 6.011], [7.175, 3.276, 3.562], [4.844, 9.692, 6.044], [5.883, 9.907, 3.309], [1.112, 0.748, 2.941], [6.168, 1.306, 0.843], [10.706, 9.204, 2.638], [4.571, 6.84, 10.761], [10.862, 7.626, 5.559], [2.837, 0.536, 5.64], [10.154, 8.521, 9.81], [8.496, 5.478, 10.115], [3.02, 6.711, 5.516], [7.243, 8.354, 1.655], [8.71, 0.26, 8.444], [2.922, 1.824, 0.271], [8.685, 8.328, 3.98], [2.623, 9.13, 4.002]], "Sn": [[9.889, 3.575, 6.038], [1.374, 3.117, 10.41], [6.68, 0.746, 9.472], [4.541, 5.353, 7.288], [6.703, 3.047, 1.624], [1.06, 1.369, 4.954], [8.378, 9.178, 9.122], [3.642, 0.004, 10.741], [1.383, 9.01, 9.368], [4.367, 3.152, 4.507], [7.61, 6.479, 0.779], [9.178, 3.525, 10.09], [6.586, 7.976, 3.524], [10.329, 6.484, 9.965], [1.7, 9.796, 2.229], [9.346, 10.236, 3.857], [7.036, 3.358, 7.731], [2.61, 2.14, 2.215], [5.229, 8.294, 9.64], [7.11, 5.15, 4.648], [10.175, 7.267, 3.118], [2.789, 6.269, 0.425], [6.818, 10.351, 1.494], [1.244, 6.397, 6.676], [2.782, 7.039, 3.518], [4.161, 10.5, 4.254]], "Zn": [[3.588, 8.348, 6.647], [7.239, 1.51, 4.378], [4.554, 0.749, 6.895], [8.136, 0.615, 6.726], [6.448, 8.562, 6.691], [10.177, 2.88, 2.401], [4.972, 5.448, 2.287], [4.045, 3.051, 9.5], [10.642, 1.063, 8.375], [9.215, 6.945, 6.504], [0.456, 9.309, 6.449], [2.024, 3.527, 7.175]]}}, "run_times": ["r²SCAN response to a field in our DFT code, 4 runs (100 to 102 atoms): 31 to 37 s each on one H100."]}